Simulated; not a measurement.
{"formula": "LaTaRh2Sb2", "space_group": "Pmn2_1", "property": "spin–orbit splittings at the band edges", "method": {"name": "r²SCAN with spin–orbit coupling", "program": "dft", "known_error": "In our tests on 11 semiconductors with no atom heavier than tellurium, r²SCAN's split-off energies were typically 5% under the measured ones (in Carrier and Wei, arXiv:cond-mat/0403409), while its gaps are usually too narrow, and its spin splittings have had only one test against measurement (Sakano et al., arXiv:1205.3005)."}, "notes": ["The bands, and so the gap, were made self-consistent with spin–orbit coupling, with no atom moved.", "Coordinates of k are in the reciprocal axes of the conventional cell."], "caution": "The crystal's structure or ground state is in some doubt; see the notes after the results.", "structure": {"cell": {"a": 4.483, "b": 9.324, "c": 6.5}, "sites": [["La", "2a", 0, 0.1174, 0], ["Ta", "2a", 0, 0.6126, 0.0055], ["Rh", "2a", 0, 0.3976, 0.2682], ["Rh", "2a", 0, 0.8266, 0.2218], ["Sb", "2a", 0, 0.1513, 0.4961], ["Sb", "2a", 0, 0.6183, 0.5191]], "relaxed_in": "r²SCAN", "starting_structure": "a calculated one from the Open Quantum Materials Database"}, "values": {"r²SCAN_gap_without_the_coupling_eV": 0.62, "r²SCAN_gap_with_the_coupling_eV": 0.62, "valence_top_at": "zone-boundary point k = (0, 0.5, 0)", "conduction_bottom_at": "near k = (0, 0.02, 0.44)", "valence_spin_splitting_meV": 0, "valence_spin_splitting_coefficient_α_eV_Å": 0.08, "conduction_spin_splitting_meV": 9}, "ground_state": {"method": "r²SCAN", "program": "dft", "energy_above_hull_meV_per_atom": 54, "magnetic_order": "none"}, "notes_on_the_results": {"notes": ["Without the coupling, neither edge is a threefold level that lies clear of the other bands, so no split-off energy is given.", "Spins at the valence edge: the band's two branches lie within 1 meV of each other. Near the zone-boundary point k = (0, 0.5, 0) they part by 2αk, with a linear coefficient α of 0.08 eV Å along [1 0 0] and next to nothing across it. The spins keep mostly to one axis, along [0 1 0]. Their component along it makes up 95% of their squared length, with each direction of k weighted by its splitting squared. Rashba's pattern makes up 72% of the spins' squared length, with the same weights.", "Spins at the conduction edge: the band's two branches lie 8.5 meV apart. The edge lies 0.062 Å⁻¹ from the zone-boundary point k = (0, 0, 0.5), where time reversal makes them meet, and 18 meV lower than the band there. That is more than the splitting, so the edge has been moved by something else, and no linear coefficient describes it.", "The remaining notes are on the crystal's structure and ground state.", "Without spin–orbit coupling, a narrow gap in r²SCAN of a compound of Sb, Te, Hg or Tl can be too wide as well as too narrow."]}, "run_times": {"this_property": ["r²SCAN+SOC single point with band energies (12 atoms, 48 k-points, with a search for the band edges over many further k-points): 76 s on 16 vCPUs (AMD EPYC)."]}}